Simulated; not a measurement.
{"formula": "Sr6Sn2NF", "space_group": "Fm-3m", "property": "band gap under pressure", "method": {"name": "r²SCAN+rVV10, from cells of slightly less and more volume with the shape and atoms relaxed, at 0 K", "program": "dft", "known_error": "In our tests of r²SCAN on nine mostly stiff crystals without moments, the gap's dE/d ln V was on average 1.0 eV from the measured one and its dE/dP 7 meV per GPa, though a soft crystal's error per GPa can be many times that."}, "notes": ["The remaining notes are on the crystal's structure and ground state.", "The ground state's two gaps alone don't show whether spin–orbit coupling has inverted the bands.", "With spin–orbit coupling a gap in r²SCAN+rVV10 is usually too narrow, unless the bands are inverted, so it needn't be nearer the real one than the gap without."], "caution": "Some of these results are doubtful; see the notes after them.", "values": {"gap_slope_with_pressure_meV_per_GPa": -40.0, "gap_slope_with_log_volume_eV": 1.71, "least_direct_gap_slope_with_log_volume_eV": 1.71, "hydrostatic_bulk_modulus_GPa": 42.8}, "structure": {"cell": {"a": 10.383}, "sites": [["Sr", "24e", 0.2422, 0, 0], ["Sn", "8c", 0.25, 0.25, 0.25], ["N", "4a", 0, 0, 0], ["F", "4b", 0.5, 0.5, 0.5]], "relaxed_in": "r²SCAN+rVV10", "starting_structure": "a calculated one from the Materials Project"}, "ground_state": {"method": "r²SCAN+rVV10", "program": "dft", "energy_above_hull_meV_per_atom": 0, "band_gap_eV": 0.17, "band_gap_with_spin_orbit_eV": 0.06, "magnetic_order": "none"}, "notes_on_the_results": {"notes": ["With 1% less and more volume (steps of 0.01 in ln V), and the shape and atoms relaxed, the pressure changes by +0.44 and −0.42 GPa, which is a bulk modulus of 42.8 GPa.", "The r²SCAN+rVV10 gap changes by −17 meV when squeezed and by +17 meV when stretched, so dE/d ln V is 1.71 eV and dE/dP is −40.0 meV per GPa.", "The gap stays direct, so the least direct gap has nearly the same slope.", "Spin–orbit coupling more than halves the gap in r²SCAN+rVV10, so these values, which leave it out, may be far off.", "The remaining notes are on the crystal's structure and ground state.", "In r²SCAN+rVV10, a gap as narrow as this crystal's is often half the real one, or less."]}, "run_times": {"this_property": ["r²SCAN+rVV10 relaxation in a fixed cell, 3 runs (10 atoms, 5×5×5 k-mesh): from 7 s (1 step) to 11 s (2 steps) on 4 vCPUs (AMD EPYC), summing to 29 s.", "r²SCAN+rVV10 single point with band energies, 2 runs (10 atoms, 5×5×5 k-mesh, bands at 32 k-points): 11 to 12 s each on 4 vCPUs (AMD EPYC).", "Together these used 3.5 vCPU-minutes."]}}